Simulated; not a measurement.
{"formula": "Sr2YbS3", "space_group": "P-3m1", "property": "band gap", "method": {"name": "HSE06, without phonons or spin–orbit coupling, but for the values that name the coupling", "program": "dft", "known_error": "In our tests on two compounds of divalent ytterbium, HSE06's gap without spin–orbit coupling was 0.3 and 0.85 eV narrower than the measured one."}, "notes": ["The change that spin–orbit coupling makes to the gap is from HSE06 made self-consistent with it.", "HSE06 puts ytterbium's filled 4f levels too high, so a gap that starts from them is too narrow, and far too narrow with the coupling.", "The remaining notes are on the crystal's structure and ground state.", "r²SCAN binds trivalent Yb too weakly, by about 0.6 eV for each Yb atom beyond its usual error, and divalent YbCl₂ by 0.4, in our tests against measurement."], "caution": "The crystal's structure or ground state is in some doubt; see the notes after the results.", "structure": {"cell": {"a": 4.131, "c": 10.199}, "sites": [["Sr", "2d", "1/3", "2/3", 0.3272], ["Yb", "1a", 0, 0, 0], ["S", "1b", 0, 0, 0.5], ["S", "2d", "1/3", "2/3", 0.8496]], "relaxed_in": "r²SCAN+rVV10", "starting_structure": "a calculated one from the Open Quantum Materials Database"}, "values": {"band_gap_eV": 1.21, "gap_type": "indirect", "valence_top_at": "Γ", "conduction_bottom_at": "M", "least_direct_gap_eV": 1.3, "least_direct_gap_at": "M", "band_gap_with_spin_orbit_eV": 0.64, "least_direct_gap_with_spin_orbit_eV": 0.73}, "ground_state": {"method": "r²SCAN+rVV10", "program": "dft", "energy_above_hull_meV_per_atom": 29, "band_gap_eV": 0.0, "band_gap_with_spin_orbit_eV": 0.0, "magnetic_order": "none"}, "notes_on_the_results": {"notes": ["The structure was relaxed as a metal's, since r²SCAN+rVV10 leaves it no gap.", "The remaining notes are on the crystal's structure and ground state.", "r²SCAN puts ytterbium's filled 4f states too high, which often closes a gap. In that functional the crystal's electrons nearly fill whole bands, so the real one may well be a semiconductor.", "Spin–orbit coupling takes the ground state's density of states at the Fermi level from 0.42 to 0.00 per eV per atom."]}, "run_times": {"this_property": ["HSE06 single point with band energies (6 atoms, 144 k-points, bands at 7 k-points): 82 s on 16 vCPUs (Intel Xeon).", "r²SCAN+SOC single point with band energies (6 atoms, 243 k-points, with a search for the band edges over many further k-points): 21 s on 16 vCPUs (Intel Xeon).", "HSE06+SOC single point (6 atoms, 144 k-points): 3.2 min on 16 vCPUs (Intel Xeon).", "HSE06+SOC single point with band energies (6 atoms, 144 k-points, bands at 6 k-points): 7.5 min on 16 vCPUs (Intel Xeon).", "r²SCAN single point, 2 runs (6 atoms): 7 s (72 k-points) and 14 s (576 k-points) on 4 vCPUs (Intel Xeon).", "r²SCAN single point with band energies (6 atoms, 400 k-points, bands at 192 k-points): 19 s on 4 vCPUs (Intel Xeon).", "Together these used 3.4 vCPU-hours."]}}